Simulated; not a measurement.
{"material": "amorphous Ta₀.₆Si₀.₄O₂.₃ on Si", "family": "amorphous insulators on silicon, germanium and other cubic channels", "design": {"channel": "Si", "host": "Ta", "guest": "Si", "share": 0.4, "nitrogen": 0}, "what": "one periodic stack of amorphous Ta₀.₆Si₀.₄O₂.₃ and Si(001), with two interfaces", "formula": "Ta20O92Si101", "method": "A stack is periodic, with two abrupt interfaces on Si(001), and has no native oxide, interlayer, hydrogen or fixed charge. The insulator has just enough extra anions to take the electrons of the faces' cut bonds. The insulator was melted and quenched between the faces by the learned potential PET-MAD, with every mass set to 25 u, under restraints that keep the channel whole, its back bonds free of anions, the anions apart and the film unpolarised. Then r²SCAN relaxed it for up to about eight steps at one k-point, with the channel's inner planes held, and lined up the two sides by the potentials at their atoms. The insulator's edges are medians over 6 cells of the glass alone, which PET-MAD quenched and r²SCAN relaxed. They are from PBE0 with 1/ε∞ of exact exchange, in one snapshot of PET-MAD's zero-point and 300 K vibrations. The channel's edges are HSE06's at r²SCAN's lattice, with the valence edge raised as spin–orbit coupling raises r²SCAN's. The code is our DFT code, but for the channel's lattice and spin–orbit shift and the glass's ε∞, which are VASP's.", "check_against_measurements": {"summary": "This method failed its check, against internal photoemission from one group on 12 channels and photoemission from seven groups on silicon. Between channels, a change in the insulator's conduction edge over the channel's valence edge was 0.68 eV off (root mean square), where 0.5 was allowed and predicting no change gives 0.70. A change of insulator was 0.69 eV off for electrons, against 0.64, and 0.87 for holes, against 0.92. Without silica, both were about twice as far off as predicting no change. Against internal photoemission, the conduction edges of insulators other than silica lay 0.5 eV too low on silicon, on average, and 0.5 eV too high on germanium. Barriers for holes were 0.7 eV too high on average, and Al₂O₃'s and HfO₂'s on silicon 0.9 to 2.3 eV too high. Nine of the alloy channels weren't compared, SiGe among them. The channel's gap, which the barrier for electrons subtracts, is unchecked, as are the density, the permittivity and the bonds.", "properties": {}}, "caveats": ["The potential feels no long-range field, and it sets where the ions near the interface end up, and so the interface's dipole. Melting eight pairs again in r²SCAN moved their mean barriers by up to 0.7 eV, and the standard errors leave that out.", "A stack has a gap if r²SCAN gives it over 0.3 eV at its one k-point. The others are averaged in, and the mean is unsound if they are the majority.", "By our own rule, a cell is partly crystallised if its cations' strongest Bragg peak is over half a perfect crystal's. Glassy ones have 0.15 to 0.4 of it, and some lie between.", "The hybrid's gaps of these glasses can miss those of real films by about 2 eV either way. Silica's is 9.9 eV against a measured 8.9 (Afanas'ev and Stesmans, 2000)."], "against_photoemission": "This very pair wasn't compared. In the check's Ta₂O₅ on Si, the barrier for holes is 0.53 eV above one group's measured value. This design may miss by another amount.", "this_stack": {"electron_barrier_ev": 1.6, "hole_barrier_ev": 3.664, "r2scan_gap_at_one_k_point_ev": 1.2}, "mean_of_all_stacks": {"electron_barrier_ev": 0.923, "hole_barrier_ev": 4.34, "percent_with_a_gap": 60.0}, "partly_crystallised": false, "strongest_bragg_peak_of_the_cations": 0.245, "mean_atom_of_the_channel_faces": {"bonds_to_insulator_anions": 2.0, "bonds_to_insulator_cations": 0.0, "bonds_along_the_face": 0.0, "share_with_under_four_bonds": 0.0}, "largest_force_left_ev_angstrom": 0.038, "quench_ps": 13.8, "structure_from_learned_potential": {"lattice_angstrom": [[10.88, 0.0, 0.0], [0.0, 10.88, 0.0], [0.0, 0.0, 30.795]], "sites_fractional": [["Si", 0.0276, 0.0261, 0.4362], ["Si", 0.2369, 0.2232, 0.4436], ["Si", 0.0084, 0.5116, 0.4382], ["Si", 0.2248, 0.7086, 0.4392], ["Si", 0.5034, 0.0238, 0.4495], ["Si", 0.7201, 0.2252, 0.4452], ["Si", 0.5364, 0.523, 0.4404], ["Si", 0.7434, 0.7261, 0.4463], ["Si", 0.1268, 0.3682, 0.3995], ["Si", 0.3762, 0.1222, 0.3977], ["Si", 0.1311, 0.8705, 0.3977], ["Si", 0.3815, 0.6194, 0.3978], ["Si", 0.6307, 0.3727, 0.3974], ["Si", 0.872, 0.129, 0.3985], ["Si", 0.623, 0.8755, 0.4064], ["Si", 0.8737, 0.6265, 0.3957], ["Si", 0.9979, 0.2512, 0.3537], ["Si", 0.2527, 0.9973, 0.3533], ["Si", 0.0001, 0.7528, 0.353], ["Si", 0.2514, 0.4954, 0.3543], ["Si", 0.4994, 0.2516, 0.3539], ["Si", 0.7471, 0.9966, 0.3563], ["Si", 0.5018, 0.7547, 0.3558], ["Si", 0.7515, 0.4984, 0.3526], ["Si", 0.125, 0.125, 0.3091], ["Si", 0.375, 0.375, 0.3091], ["Si", 0.125, 0.625, 0.3091], ["Si", 0.375, 0.875, 0.3091], ["Si", 0.625, 0.125, 0.3091], ["Si", 0.875, 0.375, 0.3091], ["Si", 0.625, 0.625, 0.3091], ["Si", 0.875, 0.875, 0.3091], ["Si", 0.0, 0.0, 0.265], ["Si", 0.25, 0.25, 0.265], ["Si", 0.0, 0.5, 0.265], ["Si", 0.25, 0.75, 0.265], ["Si", 0.5, 0.0, 0.265], ["Si", 0.75, 0.25, 0.265], ["Si", 0.5, 0.5, 0.265], ["Si", 0.75, 0.75, 0.265], ["Si", 0.125, 0.375, 0.2208], ["Si", 0.375, 0.125, 0.2208], ["Si", 0.125, 0.875, 0.2208], ["Si", 0.375, 0.625, 0.2208], ["Si", 0.625, 0.375, 0.2208], ["Si", 0.875, 0.125, 0.2208], ["Si", 0.625, 0.875, 0.2208], ["Si", 0.875, 0.625, 0.2208], ["Si", 0.0, 0.25, 0.1766], ["Si", 0.25, 0.0, 0.1766], ["Si", 0.0, 0.75, 0.1766], ["Si", 0.25, 0.5, 0.1766], ["Si", 0.5, 0.25, 0.1766], ["Si", 0.75, 0.0, 0.1766], ["Si", 0.5, 0.75, 0.1766], ["Si", 0.75, 0.5, 0.1766], ["Si", 0.125, 0.125, 0.1325], ["Si", 0.375, 0.375, 0.1325], ["Si", 0.125, 0.625, 0.1325], ["Si", 0.375, 0.875, 0.1325], ["Si", 0.625, 0.125, 0.1325], ["Si", 0.875, 0.375, 0.1325], ["Si", 0.625, 0.625, 0.1325], ["Si", 0.875, 0.875, 0.1325], ["Si", 0.9968, 0.0, 0.0884], ["Si", 0.2489, 0.2517, 0.089], ["Si", 0.9947, 0.5059, 0.0878], ["Si", 0.2564, 0.7428, 0.0885], ["Si", 0.4966, 0.0045, 0.0907], ["Si", 0.7456, 0.252, 0.087], ["Si", 0.5002, 0.5018, 0.0859], ["Si", 0.7484, 0.7522, 0.0867], ["Si", 0.1215, 0.3747, 0.0465], ["Si", 0.3771, 0.1303, 0.0461], ["Si", 0.1268, 0.8705, 0.0491], ["Si", 0.3828, 0.6267, 0.0388], ["Si", 0.6215, 0.3792, 0.0402], ["Si", 0.8662, 0.1178, 0.0436], ["Si", 0.6155, 0.8806, 0.0467], ["Si", 0.8718, 0.6315, 0.04], ["Si", 0.9733, 0.2673, 0.0055], ["Si", 0.2665, 0.982, 0.0088], ["Si", 0.0286, 0.7369, 0.0005], ["Si", 0.2265, 0.5158, 0.0025], ["Si", 0.5098, 0.2347, 0.9977], ["Si", 0.7108, 0.0207, 0.0002], ["Si", 0.4819, 0.7886, 0.9962], ["Si", 0.7708, 0.4811, 0.9963], ["O", 0.8227, 0.7666, 0.4903], ["Ta", 0.1671, 0.4744, 0.5901], ["O", 0.7579, 0.4367, 0.8532], ["O", 0.8042, 0.5177, 0.6939], ["O", 0.8725, 0.3721, 0.9954], ["O", 0.786, 0.1171, 0.8469], ["Si", 0.9277, 0.8576, 0.5105], ["O", 0.2324, 0.0394, 0.6559], ["O", 0.5721, 0.3449, 0.8876], ["O", 0.305, 0.1005, 0.8272], ["Si", 0.1048, 0.1204, 0.9357], ["Ta", 0.003, 0.289, 0.7613], ["O", 0.7174, 0.6885, 0.8878], ["O", 0.6384, 0.2781, 0.6282], ["O", 0.2509, 0.7016, 0.7109], ["Ta", 0.3834, 0.9773, 0.8611], ["Si", 0.2492, 0.5592, 0.6945], ["O", 0.6561, 0.004, 0.646], ["Si", 0.6205, 0.3834, 0.8399], ["O", 0.5133, 0.2168, 0.5524], ["Ta", 0.9768, 0.4898, 0.6814], ["O", 0.5407, 0.4652, 0.5598], ["O", 0.1345, 0.411, 0.8622], ["O", 0.275, 0.7416, 0.4875], ["O", 0.8161, 0.903, 0.8781], ["O", 0.9317, 0.462, 0.4799], ["O", 0.7668, 0.289, 0.4896], ["O", 0.9098, 0.6851, 0.7633], ["O", 0.7361, 0.9466, 0.9555], ["O", 0.6494, 0.1922, 0.703], ["Ta", 0.6727, 0.0287, 0.7082], ["O", 0.168, 0.2959, 0.7855], ["O", 0.3123, 0.2647, 0.4871], ["O", 0.0476, 0.8634, 0.8495], ["O", 0.9722, 0.517, 0.9244], ["O", 0.0517, 0.1208, 0.7413], ["O", 0.0146, 0.219, 0.9578], ["Ta", 0.9305, 0.0175, 0.8488], ["O", 0.0101, 0.4735, 0.6242], ["Si", 0.1987, 0.7536, 0.5327], ["Ta", 0.8942, 0.3549, 0.5284], ["O", 0.2414, 0.4591, 0.9526], ["O", 0.3081, 0.4012, 0.5637], ["O", 0.1884, 0.6294, 0.5614], ["Si", 0.4523, 0.2626, 0.9001], ["O", 0.4608, 0.1156, 0.8924], ["O", 0.8805, 0.9326, 0.5525], ["O", 0.6732, 0.6068, 0.6343], ["O", 0.5021, 0.9621, 0.7103], ["O", 0.0413, 0.1534, 0.8395], ["Ta", 0.2056, 0.2408, 0.8421], ["Ta", 0.5123, 0.2911, 0.6826], ["O", 0.1789, 0.6776, 0.895], ["Si", 0.9276, 0.7521, 0.7162], ["O", 0.4766, 0.4478, 0.4803], ["Ta", 0.135, 0.5142, 0.9076], ["O", 0.6256, 0.2626, 0.8102], ["O", 0.1946, 0.1893, 0.9042], ["Si", 0.8906, 0.0751, 0.5681], ["O", 0.3816, 0.2043, 0.7202], ["Si", 0.9949, 0.6044, 0.7963], ["O", 0.7907, 0.4148, 0.5722], ["O", 0.3997, 0.6684, 0.7771], ["Ta", 0.3531, 0.0431, 0.7028], ["O", 0.1307, 0.1211, 0.4568], ["O", 0.7514, 0.1126, 0.5789], ["Si", 0.715, 0.6347, 0.6844], ["Ta", 0.501, 0.5341, 0.7541], ["O", 0.745, 0.517, 0.946], ["O", 0.952, 0.9638, 0.4755], ["Ta", 0.2642, 0.7696, 0.7692], ["O", 0.5513, 0.4903, 0.8125], ["O", 0.2464, 0.538, 0.6424], ["O", 0.1285, 0.6264, 0.9909], ["O", 0.7863, 0.7655, 0.6959], ["O", 0.9623, 0.3244, 0.704], ["O", 0.3617, 0.4912, 0.7196], ["O", 0.0033, 0.0726, 0.6046], ["O", 0.0533, 0.4044, 0.5485], ["O", 0.5464, 0.9025, 0.871], ["O", 0.6119, 0.126, 0.4603], ["Si", 0.9637, 0.0037, 0.7403], ["O", 0.3518, 0.3197, 0.867], ["O", 0.2713, 0.9369, 0.7414], ["O", 0.1291, 0.488, 0.7128], ["O", 0.4968, 0.4353, 0.6487], ["O", 0.4544, 0.1437, 0.6468], ["O", 0.3647, 0.8831, 0.9878], ["O", 0.6729, 0.0502, 0.7722], ["O", 0.0146, 0.8721, 0.7229], ["O", 0.1728, 0.2849, 0.6184], ["O", 0.9416, 0.1858, 0.5371], ["O", 0.0567, 0.7929, 0.5229], ["O", 0.8455, 0.0223, 0.7089], ["O", 0.5621, 0.3834, 0.7326], ["Ta", 0.4272, 0.3433, 0.5267], ["O", 0.2687, 0.9215, 0.9029], ["Ta", 0.6348, 0.4491, 0.6072], ["O", 0.4888, 0.9822, 0.5751], ["O", 0.9172, 0.9765, 0.7899], ["O", 0.6375, 0.6234, 0.4596], ["O", 0.2737, 0.0905, 0.5597], ["O", 0.9825, 0.4603, 0.7822], ["Ta", 0.588, 0.1072, 0.6024], ["Si", 0.73, 0.1615, 0.8006], ["Si", 0.3693, 0.979, 0.5438], ["O", 0.9414, 0.6129, 0.8464], ["O", 0.8466, 0.2326, 0.778], ["O", 0.0255, 0.0134, 0.9108], ["O", 0.6162, 0.132, 0.987], ["O", 0.5592, 0.7731, 0.9517], ["O", 0.9968, 0.6667, 0.6819], ["O", 0.3294, 0.858, 0.8202], ["Ta", 0.8226, 0.5544, 0.8897], ["O", 0.4211, 0.9897, 0.4937], ["O", 0.6024, 0.6336, 0.7196], ["O", 0.1322, 0.6734, 0.7927], ["O", 0.116, 0.6101, 0.4517], ["Ta", 0.6739, 0.8503, 0.9069], ["Ta", 0.1134, 0.8416, 0.9023], ["Ta", 0.1696, 0.1234, 0.608], ["O", 0.282, 0.8607, 0.5555], ["O", 0.4427, 0.2807, 0.9533], ["O", 0.0113, 0.7939, 0.9514], ["O", 0.1793, 0.0477, 0.9731]]}, "structure_after_r2scan": {"lattice_angstrom": [[10.88, 0.0, 0.0], [0.0, 10.88, 0.0], [0.0, 0.0, 30.795]], "sites_fractional": [["Si", 0.0292, 0.028, 0.4343], ["Si", 0.2379, 0.2244, 0.442], ["Si", 0.0099, 0.5141, 0.4363], ["Si", 0.2255, 0.7117, 0.4381], ["Si", 0.5059, 0.0259, 0.448], ["Si", 0.7214, 0.2278, 0.4435], ["Si", 0.5379, 0.5246, 0.4387], ["Si", 0.7446, 0.7269, 0.4447], ["Si", 0.1282, 0.3699, 0.399], ["Si", 0.3769, 0.1229, 0.397], ["Si", 0.1324, 0.8724, 0.3969], ["Si", 0.3819, 0.6217, 0.3973], ["Si", 0.6305, 0.3734, 0.3964], ["Si", 0.8729, 0.131, 0.3977], ["Si", 0.6246, 0.877, 0.4062], ["Si", 0.8735, 0.6271, 0.3945], ["Si", 0.9993, 0.2527, 0.3532], ["Si", 0.2535, 0.9984, 0.3525], ["Si", 0.0011, 0.7534, 0.3525], ["Si", 0.2523, 0.4968, 0.3539], ["Si", 0.4997, 0.2517, 0.3531], ["Si", 0.7479, 0.9977, 0.3558], ["Si", 0.5034, 0.7559, 0.3554], ["Si", 0.7515, 0.4986, 0.3518], ["Si", 0.125, 0.125, 0.3091], ["Si", 0.375, 0.375, 0.3091], ["Si", 0.125, 0.625, 0.3091], ["Si", 0.375, 0.875, 0.3091], ["Si", 0.625, 0.125, 0.3091], ["Si", 0.875, 0.375, 0.3091], ["Si", 0.625, 0.625, 0.3091], ["Si", 0.875, 0.875, 0.3091], ["Si", 0.0, 0.0, 0.265], ["Si", 0.25, 0.25, 0.265], ["Si", 0.0, 0.5, 0.265], ["Si", 0.25, 0.75, 0.265], ["Si", 0.5, 0.0, 0.265], ["Si", 0.75, 0.25, 0.265], ["Si", 0.5, 0.5, 0.265], ["Si", 0.75, 0.75, 0.265], ["Si", 0.125, 0.375, 0.2208], ["Si", 0.375, 0.125, 0.2208], ["Si", 0.125, 0.875, 0.2208], ["Si", 0.375, 0.625, 0.2208], ["Si", 0.625, 0.375, 0.2208], ["Si", 0.875, 0.125, 0.2208], ["Si", 0.625, 0.875, 0.2208], ["Si", 0.875, 0.625, 0.2208], ["Si", 0.0, 0.25, 0.1766], ["Si", 0.25, 0.0, 0.1766], ["Si", 0.0, 0.75, 0.1766], ["Si", 0.25, 0.5, 0.1766], ["Si", 0.5, 0.25, 0.1766], ["Si", 0.75, 0.0, 0.1766], ["Si", 0.5, 0.75, 0.1766], ["Si", 0.75, 0.5, 0.1766], ["Si", 0.125, 0.125, 0.1325], ["Si", 0.375, 0.375, 0.1325], ["Si", 0.125, 0.625, 0.1325], ["Si", 0.375, 0.875, 0.1325], ["Si", 0.625, 0.125, 0.1325], ["Si", 0.875, 0.375, 0.1325], ["Si", 0.625, 0.625, 0.1325], ["Si", 0.875, 0.875, 0.1325], ["Si", 0.9979, 0.9991, 0.0886], ["Si", 0.2487, 0.2517, 0.0889], ["Si", 0.9954, 0.5057, 0.0878], ["Si", 0.2564, 0.7423, 0.0886], ["Si", 0.4963, 0.0043, 0.0906], ["Si", 0.7464, 0.2509, 0.0871], ["Si", 0.4999, 0.5014, 0.0862], ["Si", 0.7491, 0.7512, 0.0869], ["Si", 0.1215, 0.3752, 0.0461], ["Si", 0.3753, 0.1291, 0.0456], ["Si", 0.1264, 0.8687, 0.0489], ["Si", 0.3829, 0.6266, 0.0385], ["Si", 0.6206, 0.3773, 0.0405], ["Si", 0.8677, 0.1165, 0.0436], ["Si", 0.6167, 0.8798, 0.047], ["Si", 0.8715, 0.63, 0.0394], ["Si", 0.9731, 0.2674, 0.0061], ["Si", 0.2676, 0.9782, 0.0086], ["Si", 0.0287, 0.735, 0.0003], ["Si", 0.2266, 0.5161, 0.0022], ["Si", 0.5117, 0.231, 0.9984], ["Si", 0.7117, 0.0199, 0.0009], ["Si", 0.4833, 0.7879, 0.997], ["Si", 0.7702, 0.4772, 0.9969], ["O", 0.8248, 0.7664, 0.4888], ["Ta", 0.1697, 0.4793, 0.5896], ["O", 0.7594, 0.4407, 0.8531], ["O", 0.8113, 0.5108, 0.6931], ["O", 0.8689, 0.3661, 0.9931], ["O", 0.7887, 0.1266, 0.8468], ["Si", 0.9295, 0.8592, 0.5082], ["O", 0.2401, 0.0456, 0.6542], ["O", 0.5767, 0.3437, 0.8886], ["O", 0.308, 0.1019, 0.8271], ["Si", 0.1067, 0.1193, 0.9363], ["Ta", 0.0118, 0.2831, 0.764], ["O", 0.7339, 0.6931, 0.8898], ["O", 0.6441, 0.2818, 0.6256], ["O", 0.2549, 0.7, 0.7096], ["Ta", 0.3856, 0.9766, 0.8606], ["Si", 0.2591, 0.558, 0.6929], ["O", 0.6675, 0.0124, 0.6445], ["Si", 0.6217, 0.3867, 0.8411], ["O", 0.5147, 0.2217, 0.5521], ["Ta", 0.9869, 0.4802, 0.6843], ["O", 0.5416, 0.4701, 0.5604], ["O", 0.1409, 0.4122, 0.8635], ["O", 0.277, 0.7403, 0.4868], ["O", 0.8096, 0.9141, 0.8774], ["O", 0.936, 0.4653, 0.4789], ["O", 0.768, 0.2941, 0.4876], ["O", 0.9076, 0.686, 0.7689], ["O", 0.7385, 0.9448, 0.9562], ["O", 0.668, 0.2024, 0.7004], ["Ta", 0.6818, 0.0373, 0.7068], ["O", 0.1779, 0.2983, 0.786], ["O", 0.3147, 0.2673, 0.4853], ["O", 0.0417, 0.8636, 0.8506], ["O", 0.9739, 0.5123, 0.927], ["O", 0.0581, 0.115, 0.7436], ["O", 0.0207, 0.2196, 0.9589], ["Ta", 0.9295, 0.0231, 0.85], ["O", 0.0177, 0.4788, 0.6264], ["Si", 0.2008, 0.7578, 0.5317], ["Ta", 0.8959, 0.3585, 0.5266], ["O", 0.2441, 0.4601, 0.952], ["O", 0.3079, 0.41, 0.5602], ["O", 0.1872, 0.6358, 0.5614], ["Si", 0.4577, 0.26, 0.9011], ["O", 0.4663, 0.1134, 0.892], ["O", 0.8837, 0.9371, 0.5497], ["O", 0.6803, 0.6101, 0.6345], ["O", 0.514, 0.9668, 0.7078], ["O", 0.0409, 0.1619, 0.8368], ["Ta", 0.2112, 0.2427, 0.8432], ["Ta", 0.5228, 0.2948, 0.6833], ["O", 0.1804, 0.6815, 0.895], ["Si", 0.934, 0.7457, 0.7213], ["O", 0.4816, 0.4506, 0.4797], ["Ta", 0.1357, 0.5181, 0.9083], ["O", 0.6262, 0.2678, 0.8103], ["O", 0.1962, 0.1857, 0.9038], ["Si", 0.8955, 0.0794, 0.565], ["O", 0.3902, 0.2077, 0.7195], ["Si", 0.0018, 0.6023, 0.7981], ["O", 0.7929, 0.4196, 0.5705], ["O", 0.4069, 0.6748, 0.7747], ["Ta", 0.3636, 0.0476, 0.7005], ["O", 0.1317, 0.1224, 0.4556], ["O", 0.7555, 0.1172, 0.5754], ["Si", 0.7256, 0.6306, 0.6847], ["Ta", 0.5092, 0.5375, 0.7547], ["O", 0.7432, 0.5138, 0.9462], ["O", 0.9507, 0.9637, 0.4724], ["Ta", 0.268, 0.7714, 0.7672], ["O", 0.55, 0.4932, 0.8141], ["O", 0.2579, 0.5413, 0.6404], ["O", 0.1289, 0.6261, 0.9886], ["O", 0.7998, 0.7588, 0.6963], ["O", 0.9747, 0.3145, 0.7057], ["O", 0.3753, 0.4962, 0.718], ["O", 0.0067, 0.0789, 0.6018], ["O", 0.0528, 0.4098, 0.5492], ["O", 0.5453, 0.8959, 0.8711], ["O", 0.6129, 0.1294, 0.4591], ["Si", 0.9675, 0.9998, 0.7425], ["O", 0.358, 0.3178, 0.8676], ["O", 0.2835, 0.9363, 0.738], ["O", 0.1473, 0.4736, 0.71], ["O", 0.5063, 0.4372, 0.6495], ["O", 0.4641, 0.1473, 0.6467], ["O", 0.3676, 0.8828, 0.9867], ["O", 0.6758, 0.06, 0.7708], ["O", 0.0208, 0.8666, 0.7273], ["O", 0.1793, 0.2903, 0.616], ["O", 0.9454, 0.1887, 0.5331], ["O", 0.0599, 0.7976, 0.5208], ["O", 0.8536, 0.0174, 0.7092], ["O", 0.5709, 0.3852, 0.7339], ["Ta", 0.4285, 0.3468, 0.5251], ["O", 0.2691, 0.9222, 0.9012], ["Ta", 0.6415, 0.4541, 0.6059], ["O", 0.4928, 0.9881, 0.5742], ["O", 0.915, 0.9782, 0.7913], ["O", 0.6394, 0.624, 0.4579], ["O", 0.2765, 0.0945, 0.5583], ["O", 0.9915, 0.4619, 0.7794], ["Ta", 0.5947, 0.1128, 0.6009], ["Si", 0.7324, 0.1692, 0.8003], ["Si", 0.373, 0.9833, 0.5427], ["O", 0.957, 0.602, 0.8491], ["O", 0.8482, 0.2389, 0.7774], ["O", 0.0236, 0.0181, 0.9098], ["O", 0.6177, 0.1298, 0.9859], ["O", 0.5599, 0.771, 0.9519], ["O", 0.0099, 0.655, 0.6909], ["O", 0.33, 0.8616, 0.8182], ["Ta", 0.8277, 0.5515, 0.892], ["O", 0.4239, 0.9926, 0.4925], ["O", 0.6139, 0.6328, 0.7201], ["O", 0.1375, 0.672, 0.7914], ["O", 0.1146, 0.6153, 0.4497], ["Ta", 0.674, 0.8504, 0.9081], ["Ta", 0.1127, 0.843, 0.9028], ["Ta", 0.1736, 0.1282, 0.6066], ["O", 0.2856, 0.8647, 0.5539], ["O", 0.4446, 0.2769, 0.9538], ["O", 0.0088, 0.7948, 0.9512], ["O", 0.1794, 0.037, 0.9713]]}, "definitions": "The barrier for holes is the channel's valence edge less the insulator's, and that for electrons is the insulator's conduction edge less the channel's. By our own rule, the glass's valence edge passes over one filled level for every 20 anions, which in oxides usually puts it 0.2 to 0.7 eV under the highest, and with nitrogen can put it further. Its conduction edge passes over up to as many empty levels that are spread over fewer than ten atoms.", "run_times": ["r²SCAN and HSE06 on the channel's crystal in our DFT code (8 atoms): 26 s on 16 vCPUs (Intel Xeon).", "melt, quench and vibrations of the glass with PET-MAD, 6 runs (99 atoms): 1,942 to 2,043 s each on 4 vCPUs (AMD EPYC).", "r²SCAN relaxation of the glass in our DFT code, 6 runs (99 atoms): 217 to 488 s each on 16 vCPUs (AMD EPYC, Intel Xeon).", "levels of the glass in our DFT code, once with HSE06 and twice with dielectric-dependent PBE0, 6 runs (99 atoms): 219 to 528 s each on 16 vCPUs (AMD EPYC, Intel Xeon).", "melt and quench of the insulator on the channel with PET-MAD, 10 runs (213 atoms): 507 to 1,088 s each on 16 vCPUs (AMD EPYC, Intel Xeon).", "r²SCAN relaxation of the stack in our DFT code, 10 runs (213 atoms): 96 to 219 s each on 16 vCPUs (AMD EPYC, Intel Xeon)."]}